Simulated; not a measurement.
{"material": "amorphous Ge₂₆Se₆₉Te₅", "nominal_atomic_percent": {"Ge": 26.0, "Se": 69.0, "Te": 5.0}, "how_its_cells_were_made": "A learned potential (a NEP) cooled 6 melts of about 100 atoms (starting temperature 1200 K) at 0.7 K/ps, under 0.3 GPa, and another, PET-MAD, annealed them. VASP, in r²SCAN+rVV10 without spin, then relaxed each glass's atoms and volume at 0 K. The melts were cooled under a load, which was chosen to bring six trial glasses near their measured densities. So fast a quench leaves more disorder than a real glass has, and the composition may really crystallise or unmix.", "cell": "Number 1 of 6. One cell's values scatter about the glass's.", "atoms_in_the_cell": {"Ge": 26, "Se": 69, "Te": 5}, "structure": {"method": "A learned potential's quench, last relaxed in r²SCAN+rVV10 by our DFT code.", "cubic_cell_side_angstrom": 14.651, "positions_angstrom": {"Ge": [[6.75, 1.84, 5.64], [14.16, 7.71, 12.56], [9.74, 0.12, 4.5], [10.97, 6.87, 4.82], [0.61, 12.16, 1.8], [13.89, 11.31, 12.02], [5.02, 9.46, 4.21], [6.18, 7.8, 12.0], [8.03, 9.09, 9.86], [4.93, 1.68, 2.88], [12.46, 4.52, 3.5], [9.92, 10.43, 7.8], [3.62, 4.64, 11.7], [4.52, 13.2, 10.45], [12.3, 13.46, 2.71], [11.49, 5.0, 14.56], [2.89, 2.96, 0.53], [4.58, 3.47, 8.37], [3.86, 11.53, 1.99], [1.49, 13.05, 9.97], [11.47, 1.18, 11.0], [9.41, 2.34, 13.62], [7.17, 14.59, 12.37], [10.85, 13.26, 12.46], [4.49, 6.86, 6.4], [0.27, 4.31, 13.1]], "Se": [[3.43, 9.26, 2.48], [0.57, 0.18, 6.9], [3.1, 11.3, 10.2], [6.1, 7.78, 14.38], [5.86, 7.29, 4.54], [5.26, 1.4, 7.41], [5.85, 5.31, 7.61], [1.42, 4.02, 11.03], [13.53, 10.65, 9.7], [3.19, 2.52, 4.26], [6.33, 10.05, 11.2], [8.32, 8.3, 0.34], [14.11, 7.11, 10.23], [6.08, 0.07, 4.19], [13.55, 3.56, 6.83], [7.53, 0.32, 10.04], [2.39, 12.19, 0.27], [12.93, 6.84, 3.42], [8.63, 12.85, 13.17], [11.6, 7.36, 7.05], [11.85, 9.65, 6.63], [1.17, 11.98, 4.11], [9.78, 12.76, 7.28], [6.5, 13.0, 9.21], [13.39, 2.11, 9.87], [9.01, 1.4, 6.34], [12.33, 3.38, 1.45], [12.62, 11.2, 3.47], [10.19, 13.32, 1.59], [6.12, 11.68, 1.37], [2.94, 0.26, 9.83], [9.54, 12.42, 4.91], [10.13, 10.16, 10.14], [7.9, 9.23, 7.48], [8.06, 6.92, 10.84], [4.14, 4.6, 14.02], [4.47, 8.72, 7.85], [0.54, 9.0, 9.4], [13.76, 10.34, 1.57], [0.68, 9.72, 13.03], [2.28, 3.32, 7.78], [4.04, 10.38, 6.2], [11.88, 11.33, 13.29], [12.62, 4.25, 12.52], [9.2, 4.84, 14.02], [11.9, 7.32, 0.42], [11.81, 7.84, 12.79], [12.08, 0.51, 13.2], [14.31, 3.46, 4.66], [6.96, 1.94, 13.56], [11.14, 13.62, 10.12], [9.6, 2.56, 11.04], [10.45, 4.54, 4.75], [12.11, 0.48, 4.41], [2.33, 6.38, 5.6], [0.73, 6.38, 14.13], [3.92, 0.86, 0.92], [6.66, 3.27, 2.39], [5.09, 13.51, 12.73], [3.36, 12.83, 3.94], [0.81, 2.33, 14.28], [6.75, 11.01, 3.55], [5.16, 3.16, 10.66], [9.11, 0.65, 2.26], [6.6, 4.01, 4.63], [14.09, 14.17, 1.36], [9.26, 8.24, 4.01], [0.27, 13.42, 11.98], [0.08, 12.79, 8.02]], "Te": [[3.83, 7.15, 11.11], [1.51, 5.73, 7.92], [12.94, 1.1, 7.56], [8.78, 6.49, 2.08], [2.7, 4.43, 2.67]]}}, "density": {"method": "The volume that VASP's r²SCAN+rVV10 gave after the learned potential's quench.", "known_error": "It was about 4% under the measured density in 32 chalcogenide glasses and films.", "g_per_cm3": 4.21}, "thermal_conductivity": {"method": "Calculated by the harmonic theory of Allen and Feldman, in r²SCAN+rVV10 without spin, by our plane-wave PAW DFT code. That relaxed the cell's atoms again at its volume, to 0.003 eV/Å, and found its force constants by perturbation theory, at 300 eV and Γ. They were interpolated to 4×4×4 wavevectors, with the long-ranged forces of the Born charges. A mode's diffusivity sums its couplings to the others by the heat flux, and we gave that sum's delta function a Gaussian's standard deviation of 0.38 meV, which is four spacings of the lower half of the modes. The modes have Bose–Einstein statistics, and the structure is frozen at every temperature. Anharmonicity, the long free paths of sound waves, any electrons' heat and a film's interfaces are left out.", "known_error": "It usually reads low, and it failed its check on changes. For about 35 chalcogenide glasses and films at room temperature, it gave a median of about 0.75 of the measured value, and 0.6 to 1.15 for eight in ten. Most bulk selenides read about 0.7, as did Ge₂Sb₂Te₅, the best-measured film, while one laboratory's films and two Te-rich glasses mostly read high. It followed the changes among bulk Ge–Ga–Se glasses, but among like tellurides it did worse than assuming none. Other temperatures are unchecked, and many such glasses soften or crystallise below 600 K.", "at_300_k_w_per_m_k": 0.134, "along_x_y_and_z_at_300_k_w_per_m_k": [0.153, 0.119, 0.131], "by_temperature_w_per_m_k": {"100 K": 0.119, "150 K": 0.127, "200 K": 0.131, "250 K": 0.133, "300 K": 0.134, "400 K": 0.135, "500 K": 0.136, "600 K": 0.136}}, "dielectric_response": {"method": "Perturbation theory in r²SCAN+rVV10 by our DFT code, on one shifted k-point, with the ions' part from the harmonic modes at Γ. One soft mode can dominate that part in a cell.", "known_error": "These weren't checked against measurements, and defect levels in a quenched cell's gap can inflate them. In 99 chalcogenide cells the electronic constant was a median 6% above that of a method in VASP, and the static one 9%.", "electronic_dielectric_constant": 6.45, "static_dielectric_constant": 8.91, "mean_born_charges_e": {"Ge": 2.35, "Se": -0.92, "Te": 0.49}}, "run_times": ["r²SCAN+rVV10 relaxation, perturbation theory with a field and Allen–Feldman sums in our DFT code (100 atoms): 1,118 s on 16 vCPUs (AMD EPYC)."]}